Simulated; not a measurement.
{"formula": "Zr2TiNi3PdAs4", "space_group": "Pm", "property": "orbital make-up of the electronic states", "method": {"name": "r²SCAN, with Löwdin's projections of the states", "program": "our DFT code", "known_error": "In our tests on 61 crystals, our DFT code and VASP agreed within 0.05 eV on a centre and 1 point on a share nine times in ten, but another choice of orbitals often changes a share by 10 to 60% of itself, and typically moves a centre by 0.1 eV, or by 0.3 for an early metal's d and 0.7 for a metal's p."}, "notes": ["Our DFT code projects the states on free atoms' orbitals, made orthogonal by Löwdin's method, and our own script averages over energy, so counts and shares are approximate.", "A shell's centre is the mean energy of the middle 80% of its filled states, over all its element's atoms, and its marks are the means around their 10% and 90% points. Its count includes its share of the bonds, so a formally empty shell has one too.", "Energies are from the Fermi level, and states are counted down to −12 eV, or −17 for Zr 4d, Ti 3d, As 4s and As 4p. A shell may have gaps between its marks, so its centre is a mean and needn't be a level. Weight in a distant band can pull a mark far out, and the centre too.", "Densities of states are of both spins, and are converged to about 5%, except beside narrow peaks and in dips. Those at the Fermi level are averaged over about 0.1 eV, so beside a steep edge they take in its tail.", "The rest of the states lies in shells that aren't named, such as most elements' outer s, or in no orbital, as between the atoms. Most metals' empty p shells aren't projected on, so their neighbours' counts and shares take in part of that weight."], "values": {"filled_shells": {"Zr 4d": {"electrons_per_atom": 3.1, "centre_eV": -2.96, "lower_mark_eV": -7.7, "upper_mark_eV": -0.7}, "Ti 3d": {"electrons_per_atom": 3.0, "centre_eV": -2.29, "lower_mark_eV": -6.2, "upper_mark_eV": -0.5}, "Ni 3d": {"electrons_per_atom": 8.9, "centre_eV": -2.19, "lower_mark_eV": -4.0, "upper_mark_eV": -1.0}, "Pd 4d": {"electrons_per_atom": 9.1, "centre_eV": -4.16, "lower_mark_eV": -5.8, "upper_mark_eV": -2.0}, "As 4s": {"electrons_per_atom": 1.6, "centre_eV": -12.14, "lower_mark_eV": -13.0, "upper_mark_eV": -8.1}, "As 4p": {"electrons_per_atom": 3.8, "centre_eV": -4.3, "lower_mark_eV": -6.4, "upper_mark_eV": -1.4}}, "states_at_the_fermi_level_per_eV_per_atom": 0.15, "mean_states_per_eV_per_atom_in_ranges_from_the_fermi_level": {"−1.5 to 0 eV": 0.68, "−0.3 to 0 eV": 0.17, "0 to 0.3 eV": 0.53, "0 to 1.5 eV": 0.6}, "shares_at_the_fermi_level_percent": {"Zr 4d": 27, "Ni 3d": 27, "Ti 3d": 21, "As 4p": 15, "Pd 4d": 5, "As 4s": 1, "the rest": 4}, "states_at_the_fermi_level_per_eV_per_atom_of_its_element": {"Zr 4d": 0.23, "Ti 3d": 0.34, "Ni 3d": 0.15, "Pd 4d": 0.079, "As 4s": 0.004, "As 4p": 0.064}}, "structure": {"cell": {"a": 6.365, "b": 3.782, "c": 7.312, "beta": 90.59}, "sites": [["Zr", "1a", 0, 0, 0], ["Zr", "1b", 0.0653, 0.5, 0.3744], ["Ti", "1a", 0.5087, 0, 0.8644], ["Ni", "1a", 0.4002, 0, 0.2412], ["Ni", "1a", 0.9034, 0, 0.6246], ["Ni", "1b", 0.6856, 0.5, 0.1226], ["Pd", "1b", 0.1747, 0.5, 0.7456], ["As", "1a", 0.3235, 0, 0.5544], ["As", "1a", 0.7627, 0, 0.3161], ["As", "1b", 0.3131, 0.5, 0.068], ["As", "1b", 0.7669, 0.5, 0.7893]], "relaxed_in": "r²SCAN", "starting_structure": "a calculated one from the Open Quantum Materials Database"}, "ground_state": {"method": "r²SCAN", "program": "our DFT code", "energy_above_hull_meV_per_atom": 43, "magnetic_order": "none"}, "notes_on_the_results": {"notes": ["Within 1.5 eV of the Fermi level the density of states, per eV and atom and averaged over about 0.1 eV, is highest (1.11) at the lower end of that range. Within 1.5 eV of the Fermi level it is lowest (0.14) at −0.05 eV."]}, "run_times": {"this_property": ["Our DFT code, r²SCAN single point with density of states (11 atoms, 270 k-points, 1,683-point k-mesh for the density of states): 76 s on 16 vCPUs (AMD EPYC)."]}}